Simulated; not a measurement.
{"formula": "Ba2GaBiAs", "space_group": "P2_1/m", "property": "electric field gradients and quadrupole couplings", "method": {"name": "r²SCAN+rVV10", "program": "dft", "known_error": "In our tests on 74 crystals, 83 quadrupole couplings of various elements lay typically 10% from the measured ones, and within 25% four times in five, though small ones can be far off."}, "notes": ["The gradients are for atoms at rest. Vzz is the tensor's principal value of largest size. A coupling is the size of eQVzz/h, for the isotope's tabulated quadrupole moment Q (Stone, IAEA, INDC(NDS)-0833, 2021, and for Bi arXiv:2503.19488). A site's number counts its element's sites in the structure's order. The gradients are calculated with harder PAW data than usual, which can change the gradients at elements other than Bi by about a tenth.", "Spin–orbit coupling is left out, which can move the gradients at and beside Bi. In our tests it moved some heavy elements' by next to nothing, and Bi's in Bi₂Se₃ by over half."], "caution": "Some of these results are doubtful; see the notes after them.", "structure": {"cell": {"a": 7.697, "b": 4.712, "c": 10.27, "beta": 106.98}, "sites": [["Ba", "2e", 0.2127, 0.25, 0.399], ["Ba", "2e", 0.2499, 0.25, 0.9799], ["Ga", "2e", 0.5182, 0.25, 0.7192], ["Bi", "2e", 0.6849, 0.25, 0.2963], ["As", "2e", 0.8345, 0.25, 0.831]], "relaxed_in": "r²SCAN+rVV10", "starting_structure": "a calculated one from the Alexandria database"}, "values": {"sites": {"Ba1": {"Vzz_1e21_V_per_m2": 9.32, "asymmetry": 0.24, "isotope": "137Ba", "quadrupole_coupling_size_MHz": 53.2, "highest_NQR_line_MHz": 26.9}, "Ba2": {"Vzz_1e21_V_per_m2": 4.5, "asymmetry": 0.46, "isotope": "137Ba", "quadrupole_coupling_size_MHz": 25.7, "highest_NQR_line_MHz": 13.3}, "Ga": {"Vzz_1e21_V_per_m2": -7.56, "asymmetry": 0.18, "isotope": "69Ga", "quadrupole_coupling_size_MHz": 31.3, "highest_NQR_line_MHz": 15.7}, "Bi": {"Vzz_1e21_V_per_m2": 48.2, "asymmetry": 0.94, "Vzz_axis": "along b", "isotope": "209Bi", "quadrupole_coupling_size_MHz": 492, "highest_NQR_line_MHz": 75.8}, "As": {"Vzz_1e21_V_per_m2": 11.8, "asymmetry": 0.89, "isotope": "75As", "quadrupole_coupling_size_MHz": 88.6, "highest_NQR_line_MHz": 49.9}}}, "ground_state": {"method": "r²SCAN+rVV10", "program": "dft", "energy_above_hull_meV_per_atom": 68, "magnetic_order": "none"}, "notes_on_the_results": {"notes": ["By Löwdin's projections, Bi's p orbital along the axis of Vzz holds 0.99 electrons, and the two across it 1.27 each on average. These counts move charge from anions to cations, so they compare only between sites with like neighbours, and to about 0.03 electron. In our tests such counts followed large changes of a gradient, but not always those of about 10%.", "At Ba1, Ba2, Ga and As, a coarser mesh of k-points may change the gradient by up to a quarter, or by 0.04 × 10²¹ V/m² where it is small.", "Where the asymmetry is near 1, Vzz's sign and axis say little."]}, "run_times": {"this_property": ["r²SCAN+rVV10 single point with electric field gradients, 2 runs (10 atoms, 800 eV cutoff): 80 s (540 k-points) and 3.0 min (1,134 k-points) on 16 vCPUs (AMD EPYC).", "r²SCAN+rVV10 single point (10 atoms, 270 k-points): 25 s on 16 vCPUs (AMD EPYC).", "Together these used 75 vCPU-minutes."]}}